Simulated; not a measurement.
{"formula": "Ba6RhS2Cl3", "space_group": "C2/m", "property": "magnetic ground state among collinear orders", "method": {"name": "r²SCAN+rVV10", "program": "dft", "known_error": "On metals with no moment on V to Ni or in an f shell in our tests, it told rightly whether a magnet has a net moment or is an antiferromagnet in 4 of 7, gave moments to 7 of 18 that have no magnetic order, and made weak magnets' moments several times too large. Its competing phases and elements may have used any of our builds. Put on one zero, their energies agreed within 0.13 meV per atom in nine of ten, but about one magnetic run in fifty ended in another state."}, "notes": ["The moments are spins alone, and a site's is that within a sphere whose radius is about 0.4 of its atom's shortest bond.", "A label such as Ba1 counts that element's sites, in the structure's order.", "The polarisation is averaged over about 0.1 eV.", "r²SCAN+rVV10 can give a metal moments that are too large, or that the real one lacks, and can choose the wrong order."], "caution": "Some of these results are doubtful; see the notes after them.", "values": {"magnetic_order": "ferromagnetic", "kind_of_order_is_decided_in_this_method": true, "net_moment_μB_per_formula_unit": 0.86, "magnetisation_T": 0.026, "site_moments_μB": {"Ba1": 0.04, "Rh": -0.05}, "spin_polarisation_at_fermi_level_percent": 0, "list_of_orders": [{"order": "parallel spins", "energy_meV_per_magnetic_atom": 0}, {"order": "no moments", "energy_meV_per_magnetic_atom": 37}]}, "structure": {"cell": {"a": 7.883, "b": 13.527, "c": 7.799, "beta": 109.96}, "sites": [["Ba", "4i", 0.2468, 0, 0.761], ["Ba", "8j", 0.2347, 0.1597, 0.2266], ["Rh", "2a", 0, 0, 0], ["S", "4g", 0, 0.3345, 0], ["Cl", "2d", 0, 0.5, 0.5], ["Cl", "4h", 0, 0.1773, 0.5]], "relaxed_in": "r²SCAN+rVV10", "starting_structure": "a calculated one from the Alexandria database"}, "ground_state": {"method": "r²SCAN+rVV10", "program": "dft", "energy_above_hull_meV_per_atom": 32}, "notes_on_the_results": {"notes": ["By their coarse meshes of k-points, the list's energies can be several meV off.", "This is the lowest state found from seven collinear starts. The list's distances and energies, per Rh, are from rougher runs with fewer k-points, on the structure relaxed from parallel spins. With the two compared states relaxed and with the full k-points, the best other state lies 29 meV per Rh higher. Most of the moment lies outside the spheres of the atoms that count as magnetic, so these energies aren't couplings between those atoms' spins.", "It isn't a half-metal: the minority spin has a gap of 1.35 eV, but the Fermi level lies 0.19 eV above it."]}}